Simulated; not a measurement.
{"formula": "MgO", "space_group": "Fm-3m", "property": "point defect", "of": {"defect": "interstitial Ag"}, "method": {"name": "r²SCAN supercell at one k-point, searched from several starting structures in PBEsol, corrected for its size, and set against HSE06's band edges, with the energies of the states that are stable or nearly so from a larger supercell of 160 atoms", "program": "VASP 6.6.1, with our DFT code for the band edges and the permittivity, and pydefect 0.10.1 for the correction", "known_error": "Twenty-nine levels of Ti to Cu, nearly all in tetrahedral semiconductors, were 0.2 eV from measured ones on average, but both in gaps of over 3.5 eV were 0.8 too high; formation energies were 0.5 eV off for Schottky and Frenkel pairs, nearly all in halides, and a like calculation of neutral oxygen vacancies was 0.8 eV off; those tests had no larger supercell and no 4d or 5d guest."}, "notes": ["Charges from +3 to −1 were calculated, in a supercell of 78 atoms whose images lie 9.9 Å apart. There, at one mean-value k-point, away from Γ, VASP relaxed eleven defect structures with PBEsol, and then, with r²SCAN, the best at each charge that the defect held. A relaxation stops, often at its first step in the second functional, once it is predicted to gain under 4 meV more in the first or 8 meV in the second, and that gain is counted. One that runs out of steps may have up to 50 meV left. The size correction (after Kumagai and Oba) uses a static permittivity of 9.8.", "Where Ag has a partly filled d or f shell, its levels are less sure, since r²SCAN misplaces such a shell.", "The remaining notes are on the crystal's structure and ground state.", "The gap in r²SCAN is typically 20 to 30% too narrow, by our tests."], "caution": "Some of these results are doubtful; see the notes after them.", "structure": {"cell": {"a": 4.204}, "sites": [["Mg", "4a", 0, 0, 0], ["O", "4b", 0.5, 0.5, 0.5]], "relaxed_in": "r²SCAN", "starting_structure": "a measured one from the Crystallography Open Database"}, "values": {"host_band_gap_eV": 6.54, "stable_charges": [3, 2, 1, 0, -1], "transition_levels": [{"charges": "+3/+2", "above_valence_band_eV": 0.45, "below_conduction_band_eV": 6.09}, {"charges": "+2/+1", "above_valence_band_eV": 1.15, "below_conduction_band_eV": 5.39}, {"charges": "+1/0", "above_valence_band_eV": 5.65, "below_conduction_band_eV": 0.89}, {"charges": "0/-1", "above_valence_band_eV": 6.3, "below_conduction_band_eV": 0.24}], "formation_energy_with_fermi_level_at_valence_band_top_eV": {"+3": 5.08, "+2": 5.53, "+1": 6.68, "0": 12.33, "-1": 18.63}, "formation_energy_with_fermi_level_in_mid_gap_eV": 9.95, "growth_for_these_energies": {"favours_the_defect": "most", "chemical_potentials_from_elements_at_0_K_eV": {"Ag": 0.0}, "in_equilibrium_with": ["elemental Ag"]}, "unpaired_electrons": {"+3": 0, "+2": 1, "+1": 0, "0": 1, "-1": 0}, "capture_of_a_carrier": {"charge_before": 2, "captures": "electron", "zero_phonon_line_eV": 5.39, "relaxation_energy_eV": 1.13, "mean_phonon_energy_meV": 69, "huang_rhys_factor": null, "classical_barrier_to_nonradiative_capture_eV": 4.0, "emission_peak_if_radiative_eV": 4.26, "emission_width_at_300_K_eV": 0.71}}, "ground_state": {"method": "r²SCAN", "program": "our DFT code", "energy_above_hull_meV_per_atom": 0, "magnetic_order": "none"}, "notes_on_the_results": {"notes": ["Aligned by the mean electrostatic potential, HSE06's valence-band top lies 0.84 eV below r²SCAN's, and its conduction-band bottom 0.04 eV above r²SCAN's, whose gap is 5.66 eV with the supercell's settings. Unless it is said below, a deep level stays put while those edges move, so its depth changes by that edge's shift.", "With r²SCAN, VASP also relaxed the states that are stable or nearly so in a larger supercell, of 160 atoms whose images lie 12.6 Å apart, and corrected them likewise. That changed their energies by −0.43 eV at +3, −0.26 eV at +2, −0.16 eV at +1, −0.14 eV at 0 and −0.13 eV at −1. The results include those changes, while the structures, the relaxation that follows a capture and any other state's energy are the first cell's. Counting from the valence-band top, the first cell alone gave (+3/+2) at 0.28 eV; (+2/+1) at 1.05 eV; (+1/0) at 5.64 eV; (0/−1) at 6.29 eV. A still larger cell might move (+3/+2) and the formation energy by up to as much again, either way.", "At a charge of +1, it has 4 O at 2.02 to 2.28 Å and 4 Mg at 2.20 to 2.39 Å. At a charge of 0, with one unpaired electron and 63% of the atoms' spin on one Ag and four O, it has 4 O at 2.18 Å and 4 Mg at 2.28 Å. At a charge of +2, with one unpaired electron and 35% of the atoms' spin on one Ag, it has 2 O at 1.93 Å and 2 Mg at 2.19 Å, and 2 Mg atoms have moved 0.7 Å away from it. At a charge of +3, it has 2 O at 1.90 Å and 2 Mg at 2.23 Å, and 2 Mg atoms have moved 0.7 Å away from it. At a charge of −1, it has 4 Mg at 2.27 Å and 4 O at 2.27 Å.", "At a charge of +2 the defect can capture an electron from the conduction-band bottom, which frees 5.39 eV. The atoms then move, by 6.6 amu^½ Å in mass-weighted distance, and give 1.13 eV to phonons, so the emission peaks at 4.26 eV. Of that relaxation, 0.51 eV is the correction for the cell's size, mostly for the ions' polarisation beyond it. The motion and its forces are only those within the cell. By the forces that set off that motion, the phonons' mean energy is 69 meV, and so the Huang–Rhys factor is 16. That makes the band 0.66 eV wide at half its height in the cold, and 0.71 eV at 300 K. The two states' parabolas cross 4.0 eV up, which is the classical barrier to capture without light. Any error in HSE06's gap passes into these energies. Stiff modes rule the phonons' mean energy, and far softer ones the atoms' motion, so that Huang–Rhys factor can't be trusted. This isn't the light of a transition within Ag's own d or f shells, which wasn't calculated. In our tests in GaN, this method's emission peaks were 0.15 to 0.9 eV too low.", "The size correction reaches 2.9 eV in the first supercell, so the energy at a charge of +3 and +2 is less sure. The level (+3/+2) lies inside r²SCAN's own valence band, and would leave the gap if it moved with that edge to HSE06's. By this method, the last hole at a charge of +3 is bound hardly more deeply, if at all, than one that traps itself in the perfect crystal, which gains 0.33 eV with its self-interaction avoided. So it may belong or pass to the host, and that charge may not be stable. Each charge's spin was chosen at a k-point that splits degenerate levels, and in PBEsol unless another came close there, so a higher one may be the true one. Only its likeliest places were calculated, so a lower one may have been missed. Only the nearest neighbours are listed, so longer bonds may be left out. HSE06 often makes so wide a gap too narrow, by a few tenths of an eV or, in the widest, by over 2 eV, so levels may lie further from one edge or both than is given, and one just inside the true gap may be missed. The edges' error also passes into the formation energies of charged states, and of those with a shallow or localised carrier.", "The functionals r²SCAN, HSE06 and DD-RSH-CAM agree that this defect can turn positive (a donor level) or negative (an acceptor level), and that it is stable at a charge of +3, +2, +1, 0 and −1. A level counts here however deep it is, and needn't dope the crystal. Further charges may be stable in DD-RSH-CAM. Of the levels that can be compared, (+3/+2) differs most: r²SCAN, HSE06 and DD-RSH-CAM put it 7%, 2% and 15% of the way up their gaps, and differ by 13% of the gap. These results aren't independent: each hybrid starts from r²SCAN's structures and spins and tries no other charge, and r²SCAN takes HSE06's band edges.", "Across a series of dopants between the atoms in this crystal, r²SCAN, HSE06 and DD-RSH-CAM mostly agree on the trend of the levels that all three give as values. Among 10 dopants, 93 pairs of those levels have the same charges and lie at least 5% of the gap apart in some functional, and all three put 79 of these pairs in the same order. That leaves out any level that one of them doesn't settle, on which they may agree less. On whether a dopant can turn positive, negative, both or neither anywhere in the gap, they agree for 8 of the 9 whose stable charges all three give.", "The remaining notes are on the crystal's structure and ground state.", "Learned potentials relaxed some other structures of this formula and put them higher, and DFT didn't calculate them, so one may still be lower."]}, "run_times": {"this_property": ["Our DFT code, r²SCAN single point (2 atoms, 8×8×8 k-mesh): 4 s on 4 vCPUs (Intel Xeon).", "Our DFT code, HSE06 single point (2 atoms, 7×7×7 k-mesh): 2 s on 16 vCPUs (Intel Xeon).", "Our DFT code, r²SCAN single point with band energies (2 atoms, 10×10×10 k-mesh, bands at 4 k-points): 6 s on 4 vCPUs (Intel Xeon).", "Our DFT code, r²SCAN DFPT Γ-point phonons, permittivity and Born charges with their ground state (2 atoms, 8×8×8 k-mesh, further k-points of its own for the field's response): 7 s on 4 vCPUs (Intel Xeon).", "pydefect, finite-size charge corrections, 18 runs: 2 to 3 s each on 4 vCPUs, summing to 40 s.", "Its runs, timed or not, include those on the perfect crystal, and any on an element, but not those behind its hull of competing phases."]}}